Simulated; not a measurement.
{"formula": "TiN", "space_group": "Fm-3m", "property": "a first look at the phonon spectrum and its stability", "method": {"name": "harmonic phonons in a learned potential, starting from the crystal as relaxed in r²SCAN", "program": "the learned potential PET-OMat", "settings": {"potential": "PET-OMat"}, "run_in": "PET-OMat", "by_quantity": ["standard entropy: PET-OMat, harmonic, on a structure that the potential relaxed and DFT didn't, at 298 K", "heat capacity: PET-OMat, harmonic, at constant volume, on a structure that the potential relaxed and DFT didn't, at 298 K", "highest phonon at Γ without LO–TO splitting: PET-OMat, harmonic, on a structure that the potential relaxed and DFT didn't"], "in_general": "The potential, and not DFT, relaxes the crystal. Force constants come from moving each atom in a supercell. A potential has no electric fields or spins, so the LO–TO splitting is missing. In PET-MAD, 14 of 217 non-magnetic crystals known at room temperature have imaginary modes, and nine in ten of the stable ones' entropies lie within 8% of measured ones (CRC Handbook; Robie and Hemingway, 1995). The potential gives the forces, and no DFT is run. Our own scripts relax the crystal, and find the force constants and frequencies at the calculated wavevectors. phonopy interpolates, and the scripts sum over its modes."}, "notes": ["Dispersion: every mode's frequency in cm⁻¹ along three lines from Γ, in the reciprocal axes of the conventional cell, up to the wave that doubles the primitive cell. A point with * is interpolated."], "structure": {"cell": {"a": 4.232}, "sites": [["Ti", "4a", 0, 0, 0], ["N", "4b", 0.5, 0.5, 0.5]], "relaxed_in": "r²SCAN", "starting_structure": "a measured one from the Crystallography Open Database"}, "values": {"has_no_imaginary_phonon_by_a_learned_potential": true, "lowest_optical_phonon_at_Γ_(negative_if_imaginary)_by_a_learned_potential_in_cm⁻¹": 487, "highest_phonon_at_Γ_without_the_LO_shift_by_a_learned_potential_in_cm⁻¹": 487, "lowest_phonon_among_the_waves_that_double_the_cell_(negative_if_imaginary)_by_a_learned_potential_in_cm⁻¹": 177, "most_imaginary_phonon_(negative_or_0_if_there_is_none)_by_a_learned_potential_in_cm⁻¹": 0, "top_of_the_phonon_spectrum_by_a_learned_potential_in_cm⁻¹": 583, "mean_phonon_frequency_by_a_learned_potential_in_cm⁻¹": 365, "ratio_of_the_lowest_phonon_gap's_upper_edge_to_its_lower_(1_if_there_is_no_gap)_by_a_learned_potential": 1.59, "zero-point_energy_by_a_learned_potential_in_meV_per_atom": 67.9, "vibrational_entropy_at_298_K_by_a_learned_potential_in_J/(K·mol_of_atoms)": 16.9, "harmonic_heat_capacity_at_298_K_by_a_learned_potential_in_J/(K·mol_of_atoms)": 19.0}, "notes_on_the_results": {"notes": ["Harmonic phonons in the learned potential PET-OMat, which learned PBE, from moving each atom in a supercell at least 14 Å across. The potential itself relaxed the crystal, to 9.62 Å³ per atom, and every value here is for that structure, which DFT didn't relax.", "Stability: no mode is imaginary at the wavevectors that were calculated, and the interpolation finds none between them, though it can miss a weak instability to a uniform strain.", "At Γ the optical modes are at 487 (×3) cm⁻¹. The whole spectrum's top is 583 cm⁻¹.", "On the zone's boundary, where a wave doubles the cell, the lowest mode at each point is 177 cm⁻¹ at L and 251 cm⁻¹ at X. The softest has 100% of its kinetic energy on Ti, and moves the atoms mostly across the wavevector. Ti moves furthest.", "Branches, with each element's share of their kinetic energy: 3 from 0 to 301 cm⁻¹ (95% Ti); 3 from 479 to 583 cm⁻¹ (95% N). The gap between them is 178 cm⁻¹ wide, and the frequency of its upper edge is 1.59 times that of its lower edge.", "The mean frequency is 365 cm⁻¹. By element it is 227 for Ti and 503 for N. At 298 K the root-mean-square displacement along one axis is 0.064 Å for Ti and 0.060 Å for N.", "The zero-point energy is 67.9 meV per atom, and the vibrational free energy, with it, is 46 meV per atom at 298 K, −32 at 600 K and −191 at 1000 K. At 298 K the entropy is 16.9 and the heat capacity at constant volume 19.0 J/(K·mol of atoms), which is 76% of 3R. These leave out anharmonicity, thermal expansion and any part of the electrons or spins.", "Along (ζ, 0, 0), ζ = 0: 0 (×3), 487 (×3); ζ = 1/4*: 98 (×2), 164, 485 (×2), 526; ζ = 1/2: 184 (×2), 220, 485 (×2), 522; ζ = 3/4*: 231, 241 (×2), 499 (×2), 536; ζ = 1: 251 (×2), 281, 504 (×2), 529.", "Along (ζ, ζ, 0), ζ = 0: as above; ζ = 1/4: 129, 136, 230, 481, 501, 538; ζ = 1/2: 140, 241, 249, 487, 502, 550; ζ = 3/4: 204, 228, 274, 516, 518, 528; ζ = 1: 251 (×2), 281, 504 (×2), 529.", "Along (ζ, ζ, ζ), ζ = 0: as above; ζ = 1/8*: 90 (×2), 149, 493 (×2), 515; ζ = 1/4*: 153 (×2), 275, 499 (×2), 543; ζ = 3/8*: 176 (×2), 292, 507 (×2), 565; ζ = 1/2: 177 (×2), 260, 515 (×2), 583."]}, "run_times": {"this_calculation": ["The learned potential PET-OMat, relaxation, and finite-displacement phonons in a supercell (256 atoms, 12 displacements): 13 s on 4 vCPUs (AMD EPYC).", "phonopy, phonon spectrum and thermal properties from given force constants (2 atoms): 2 s on 4 vCPUs (Intel Xeon).", "phonopy, phonon dispersion from given force constants (2 atoms): 2 s on 4 vCPUs (Intel Xeon).", "Together these used 68 vCPU-seconds."]}}